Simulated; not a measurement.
{"formula": "NiSbS", "space_group": "P2_13", "property": "vacancy", "of": {"defect": "Ni vacancy", "charge": 0}, "method": {"name": "r²SCAN supercell, relaxed in a fixed cell", "program": "dft", "known_error": "In 25 pure metals the vacancy's energy was 0.3 eV from the measured one on average and up to 1.1 eV off; no alloy or metallic compound was checked, and of magnetic compounds only two oxides, whose O vacancies were 0.3 and 0.9 eV too high."}, "notes": ["It is in a supercell of 48 atoms that repeats every 10.3 Å.", "In the compound the chemical potential of Ni is at most its element's, and wherever it is lower, the vacancy costs less by as much.", "The values leave out spin–orbit coupling."], "structure": {"cell": {"a": 5.933}, "sites": [["Ni", "4a", 0.2669, 0.2669, 0.2669], ["Sb", "4a", 0.6227, 0.6227, 0.6227], ["S", "4a", 0.869, 0.869, 0.869]], "relaxed_in": "r²SCAN", "starting_structure": "a measured one from the Crystallography Open Database"}, "values": {"formation_energy_with_its_atom_put_in_its_element_eV": 1.18, "the_same_with_no_atom_moved_eV": 1.36, "element_as": "ferromagnetic fcc Ni (space group Fm-3m)", "change_of_net_moment_muB": 0.0}, "ground_state": {"method": "r²SCAN", "program": "dft", "energy_above_hull_meV_per_atom": 0, "magnetic_order": "none"}, "notes_on_the_results": {"notes": ["Relaxing moves the nearest atoms: 3 S by 0.12 Å outwards; 3 Sb by 0.07 Å inwards.", "A learned potential (PET-OMat) gave DFT its first guess, and found no other low minimum by pushing the atoms around this vacancy."]}, "run_times": {"this_property": ["The learned potential PET-OMat, relaxations of a supercell with a vacancy (47 atoms, 1 defect position): 21 s on 16 vCPUs (Intel Xeon).", "r²SCAN relaxation in a fixed cell, 3 runs (3×3×3 k-mesh): from 21 s (47 atoms, 4 steps) to 50 s (47 atoms, spin-polarised, 2 steps) on 16 vCPUs (AMD EPYC), summing to 98 s.", "r²SCAN single point, 5 runs (47 atoms, spin-polarised): from 43 s (3×3×3 k-mesh) to 8.4 min (6×6×6 k-mesh) on 16 vCPUs (AMD EPYC), summing to 19 min.", "r²SCAN single point, 2 runs (12 atoms): 10 s (108 k-points) and 24 s (864 k-points) on 4 vCPUs (AMD EPYC).", "Together these used 5.7 vCPU-hours.", "Its runs, timed or not, include those on the perfect crystal, but not any shared ones behind its element's energy."]}}